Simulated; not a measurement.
{"formula": "Ca2Pt3AgGa4", "space_group": "P-4m2", "property": "Bader charges", "method": {"name": "r²SCAN, with Bader's analysis of the density", "program": "our DFT code", "known_error": "In our tests on over 100 crystals, our DFT code's and VASP's mean charges of an element differed by 0.01 e in the median, and by about 0.3 e at most, in perchlorates, where our DFT code's match a calculation with all the electrons."}, "notes": ["Sites are numbered by element in the order of the structure's list, and are given only where an element's atoms differ by 0.05 e or more.", "A Bader charge is not an oxidation state: in a salt it's usually smaller, and in an alloy it also counts how the atoms share the space.", "Our own script averages the atoms' charges, and gives any maximum of the density on a bond between two like atoms of a non-metal or metalloid to those atoms.", "Electrons between the atoms, as in an electride, count as an atom's unless the density has a maximum there.", "The values leave out spin–orbit coupling."], "values": {"mean_charges_e": {"Ca": 1.47, "Pt": -1.41, "Ag": -0.34, "Ga": 0.41}, "charges_of_unlike_sites_e": {"Pt1": -1.17, "Pt2": -1.53, "Ga1": 0.52, "Ga2": 0.51, "Ga3": 0.31}, "mean_basin_volumes_Å3": {"Ca": 13.9, "Pt": 27.1, "Ag": 20.3, "Ga": 15.5}}, "structure": {"cell": {"a": 4.278, "c": 10.461}, "sites": [["Ca", "2g", 0, 0.5, 0.2537], ["Pt", "1a", 0, 0, 0], ["Pt", "2g", 0, 0.5, 0.6308], ["Ag", "1b", 0.5, 0.5, 0], ["Ga", "1c", 0.5, 0.5, 0.5], ["Ga", "1d", 0, 0, 0.5], ["Ga", "2g", 0, 0.5, 0.8659]], "relaxed_in": "r²SCAN", "starting_structure": "a calculated one from the Alexandria database"}, "ground_state": {"method": "r²SCAN", "program": "our DFT code", "energy_above_hull_meV_per_atom": 25, "magnetic_order": "none"}, "run_times": {"this_property": ["Our DFT code, r²SCAN single point with Bader charges (10 atoms, 486 k-points): 48 s on 4 vCPUs (AMD EPYC)."]}}